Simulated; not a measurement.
{"formula": "SrAgInF6", "space_group": "P4_2nm", "property": "piezoelectric response", "method": {"name": "r²SCAN, from the Berry phases and stresses of strained cells, the Born charges and the vibrations at Γ, at 0 K", "program": "dft", "known_error": "In our tests of r²SCAN on three crystals like wurtzite, d₃₃ was 2 to 20% from the measured one, and a soft crystal's coefficients, or those whose electrons' and atoms' parts largely cancel, can be much further off."}, "notes": ["The remaining notes are on the crystal's structure and ground state.", "r²SCAN puts Cu's and Ag's filled d levels too high, so such a compound's gap is typically 1 to 2 eV too narrow, and can close."], "structure": {"cell": {"a": 5.316, "c": 10.843}, "sites": [["Ag", "2a", 0, 0, 0], ["Sr", "2a", 0, 0, 0.3296], ["In", "2a", 0, 0, 0.6644], ["F", "4c", 0.1816, 0.1816, 0.518], ["F", "4c", 0.1846, 0.1846, 0.8078], ["F", "4c", 0.2235, 0.2235, 0.1696]], "relaxed_in": "r²SCAN", "starting_structure": "a calculated one from the Alexandria database"}, "values": {"largest_longitudinal_e_C_per_m2": null, "largest_longitudinal_d_pC_per_N": null, "largest_shear_d_pC_per_N": null, "size_of_hydrostatic_d_pC_per_N": null, "largest_longitudinal_g_mV_m_per_N": null, "largest_thickness_coupling_k2_percent": null, "largest_shear_thickness_coupling_k2_percent": null, "largest_clamped_film_e31f_C_per_m2": null, "largest_harvesting_figure_GPa": null, "e_C_per_m2": null, "d_pC_per_N": null}, "ground_state": {"method": "r²SCAN", "program": "dft", "energy_above_hull_meV_per_atom": 66, "magnetic_order": "none"}, "notes_on_the_results": {"notes": ["No reliable coefficients were found. The lowest vibration at Γ has a frequency of 16i cm⁻¹, which is within its error of zero, so the calculation can't tell whether the crystal would distort. That vibration's kinetic energy is 100% F."]}, "run_times": {"this_property": ["r²SCAN DFPT Γ-point phonons, permittivity and Born charges with their ground state (18 atoms, 75 k-points, further k-points of its own for the field's response): 71 s on 16 vCPUs (AMD EPYC)."]}}